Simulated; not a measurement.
{"material": "GaN with Sr on 4.17% of the cation sites and Si on 4.17% of the cation sites, stress-free", "series": ["GaN with 2 X on cation sites and 2 Si on cation sites, in a cell of 48 formula units, stress-free: the element X changes", "GaN with 2 Sr on cation sites and 2 X on cation sites, in a cell of 48 formula units, stress-free: the element X changes", "GaN with n Sr on cation sites and n Si on cation sites, in a cell of 48 formula units, stress-free: the number n changes"], "method": "Plane-wave PAW DFT in our DFT code, with static nuclei, in a neutral periodic cell of 48 formula units, Ga44Sr2Si2N48. Structures were searched with the learned potential PET-MAD, which also proposed the steps, and relaxed on r²SCAN+rVV10's forces at the k-point (¼, ¼, ¼). Values in r²SCAN, PBEsol and LDA are each relaxed again in that functional, on its own lattice, and HSE06's are single points on the r²SCAN+rVV10 structures. Energies, gaps and charges are taken on four k-points that include Γ, after a search for lower electronic states, which also tries spin in the main method, and in the others if the gap is narrow. A gap is between the last filled and the first empty level there, a defect's included. The smooth cutoff is centred at 570 eV, or 510 eV in HSE06. The cell's size and c/a are free, and it keeps its hexagonal shape. The cations are in one fixed quasi-random arrangement. Coordinations are Hoppe's effective ones, with their weighted bond lengths. The dopants' and vacancies' sites aren't searched again in the reversed state, so it can differ in energy. Uniform reversal is a climbing elastic band on which the columns of atoms along c are held in step. The atoms are otherwise free. A barrier is its top over the starting state. That top wasn't tested for a second unstable direction, so a lower way may lie beside it. The polarisation is half the charge that a reversal moves along c, by Berry phases. Those phases, and the images' and the reversed state's energies, are at (¼, ¼, ¼). The steepest slope is the field along c at which the band's own path would run downhill throughout. Nothing is relaxed in a field, so it only estimates the intrinsic coercive field. Real films switch by nuclei and moving walls, at lower fields. The free path holds no atoms, and its barrier depends on the cell's size. It was searched with PET-MAD, on which its way between the saddles rests. The other methods have only the saddle that is highest in the main one.", "known_errors": ["The checks against measurements give mean differences, for r²SCAN+rVV10 unless another method is named. Our marks were set beforehand. A value's is in brackets, and changes between compositions or stresses have to be within 50% of their size, with 80% going the right way.", "The polarisation, against the remanent one of AlScN, AlBN, AlYN, AlGdN, GaScN and ZnMgO films: 7% off on 15 values (mark 10%); the changes are 37% off; 6 of 6 go the right way. This met our marks.", "The steepest slope of a uniform reversal's energy against its polarisation, in stress-free cells, against alloy films' coercive fields: 4.0 times as large on 9 values (mark 50%). This missed our marks. In clamped AlScN it's 6 times. Films switch by nuclei and moving walls.", "That slope's relative changes, against those of coercive fields: the changes are 39% off; 12 of 14 go the right way. This met our marks.", "Barriers have no measured values. Other dopants weren't checked, nor the effects of vacancies.", "VASP's r²SCAN+rVV10 differs by 1% on 6 barriers (of 228 meV per formula unit on average).", "In undoped crystals, on 24 barriers (of 409 meV per formula unit on average), the differences from the RPA are 3% for r²SCAN+rVV10, 4% for r²SCAN, 8% for PBEsol, 4% for LDA and 2% for HSE06.", "The free path is searched twice, the second time harder, and the lower sound one is kept. ", "Our DFT code warns that the Berry phases' mesh is coarse, but 2×2×4 k-points changed 7 polarisations by 0.2% at most.", "Another quasi-random arrangement of the dopants changed 12 uniform barriers by 4% on average, and 19 meV per formula unit at most."], "starting_state": {"r²SCAN+rVV10": {"a_A": 3.196, "c_A": 5.205, "c_over_a": 1.628, "mean_u": 0.3768, "least_and_most_buckling_of_a_column_A": [0.4, 0.78], "volume_per_cation_site_A3": 23.03, "by_element": {"Ga": {"coordination": 4.0, "bond_A": 1.947, "bader_charge_e": 1.66}, "Sr": {"coordination": 4.0, "bond_A": 2.35, "bader_charge_e": 1.44}, "Si": {"coordination": 4.0, "bond_A": 1.777, "bader_charge_e": 3.14}, "N": {"coordination": 3.8, "bond_A": 1.937, "bader_charge_e": -1.71}}}, "gap_eV": {"r²SCAN+rVV10": 2.01, "HSE06": 2.96}}, "uniform_reversal": {"by the layered hexagonal structure": {"motion": "Each buckled layer flattens, and buckles the other way.", "barrier_meV_per_formula_unit": {"r²SCAN+rVV10": 489.5, "r²SCAN": 495.4, "PBEsol": 458.5, "LDA": 475.7, "HSE06": 491.3}, "polarisation_uC_per_cm2": {"r²SCAN+rVV10": 132.6, "r²SCAN": 131.9, "PBEsol": 132.1, "LDA": 134.9}, "steepest_slope_as_a_field_there_and_back_MV_per_cm": {"r²SCAN+rVV10": [43.9, 44.5], "r²SCAN": [42.9, 43.7], "PBEsol": [42.0, 42.7], "LDA": [43.5, 44.2]}, "reversed_state's_energy_meV_per_formula_unit": {"r²SCAN+rVV10": 2.4, "r²SCAN": 2.4, "PBEsol": 2.4, "LDA": 2.5}, "r²SCAN+rVV10": {"anions'_mean_travel_against_the_cations_A": 1.283, "effective_charge_of_an_anion_over_that_travel_e": -2.97, "images": {"charge_switched_uC_per_cm2": [0.0, 5.6, 15.8, 33.1, 59.2, 93.6, 133.6, 173.6, 207.7, 233.4, 250.0, 259.7, 265.1], "energy_meV_per_formula_unit": [0.0, 22.6, 87.0, 186.7, 315.6, 438.3, 490.0, 437.5, 314.2, 185.0, 87.1, 24.4, 2.4], "largest_force_left_eV_per_A": 0.07}}, "top": {"r²SCAN+rVV10": {"a_A": 3.333, "c_A": 4.696, "c_over_a": 1.409, "mean_u": 0.5009, "least_and_most_buckling_of_a_column_A": [-0.02, 0.0], "volume_per_cation_site_A3": 22.59, "by_element": {"Ga": {"coordination": 3.6, "bond_A": 1.947, "bader_charge_e": 1.69}, "Sr": {"coordination": 4.6, "bond_A": 2.336, "bader_charge_e": 1.41}, "Si": {"coordination": 4.5, "bond_A": 1.863, "bader_charge_e": 3.11}, "N": {"coordination": 3.5, "bond_A": 1.941, "bader_charge_e": -1.74}}}, "gap_eV": {"r²SCAN+rVV10": 1.75, "HSE06": 2.57}}}}, "lowest_free_path_found": {"search": "PET-MAD relaxed 10 paths, towards 1 reversed state. The one that was kept, by its r²SCAN+rVV10 top, began as the route by the layered hexagonal structure, taken by single columns. It has 21 high summits in PET-MAD, of which r²SCAN+rVV10 refined 1.", "barrier_meV_per_formula_unit": {"r²SCAN+rVV10": 111.3, "r²SCAN": 105.0, "PBEsol": 104.0, "LDA": 111.6, "HSE06": 101.4}, "r²SCAN+rVV10": {"barrier_eV_per_cell": 5.34, "barrier_over_the_lowest_uniform_one": 0.23, "columns_at_the_top": {"under a fifth of the way": 10, "on their way": 1, "over four fifths of the way": 13}}, "top": {"r²SCAN+rVV10": {"a_A": 3.208, "c_A": 5.299, "c_over_a": 1.652, "mean_u": 0.5159, "least_and_most_buckling_of_a_column_A": [-0.74, 0.81], "volume_per_cation_site_A3": 23.61, "by_element": {"Ga": {"coordination": 3.9, "bond_A": 1.944, "bader_charge_e": 1.66}, "Sr": {"coordination": 4.0, "bond_A": 2.353, "bader_charge_e": 1.45}, "Si": {"coordination": 4.0, "bond_A": 1.778, "bader_charge_e": 3.14}, "N": {"coordination": 3.7, "bond_A": 1.934, "bader_charge_e": -1.71}}}, "gap_eV": {"r²SCAN+rVV10": 1.66, "HSE06": 2.61}}}, "changes": {"from": "GaN, stress-free", "the barrier to uniform reversal by the layered hexagonal structure, in meV per formula unit": {"r²SCAN+rVV10": -0.7, "r²SCAN": 0.0, "PBEsol": -9.6, "LDA": -11.3, "HSE06": 1.6, "methods_agree_on_the_sign": "too close to tell"}, "the barrier on the lowest free path found, in meV per formula unit": {"r²SCAN+rVV10": -14.9, "r²SCAN": -15.0, "PBEsol": -14.5, "LDA": -15.0, "HSE06": -15.0, "methods_agree_on_the_sign": "yes"}, "the polarisation that reverses by the layered hexagonal structure, in μC/cm²": {"r²SCAN+rVV10": -1.6, "r²SCAN": -1.6, "PBEsol": -1.6, "LDA": -1.7, "methods_agree_on_the_sign": "yes"}}, "r²SCAN+rVV10_structure_at_the_top_by_the_layered_hexagonal_structure": {"cell_A": [[9.999, 0.0, 0.0], [0.0, 11.546, 0.0], [0.0, 0.0, 9.391]], "fractional_positions": {"Ga": "0.0011 0.0007 0.9739; 0.1676 0.2509 0.9743; 0.9985 0.1681 0.2156; 0.1652 0.4183 0.2196; 0.9963 0.0012 0.4639; 0.1633 0.2596 0.4625; 0.0006 0.1688 0.7224; 0.1625 0.4173 0.7151; 0.9993 0.4993 0.9714; 0.1645 0.7500 0.9733; 0.9965 0.6644 0.2162; 0.1643 0.9145 0.2205; 0.9955 0.4989 0.4662; 0.1595 0.7420 0.4643; 0.9999 0.6639 0.7210; 0.1612 0.9150 0.7182; 0.3329 0.9972 0.9715; 0.4997 0.2467 0.9729; 0.3344 0.1697 0.2172; 0.5003 0.4215 0.2194; 0.5022 0.2579 0.4662; 0.3294 0.1614 0.7214; 0.3312 0.5024 0.9662; 0.5018 0.7482 0.9711; 0.3348 0.6658 0.2206; 0.5041 0.9119 0.2211; 0.5071 0.7402 0.4680; 0.3279 0.6717 0.7152; 0.5032 0.9137 0.7200; 0.6670 0.9975 0.9711; 0.8324 0.2482 0.9720; 0.6659 0.1658 0.2171; 0.8310 0.4171 0.2161; 0.6715 0.9982 0.4683; 0.8322 0.2476 0.4667; 0.6694 0.1583 0.7223; 0.8391 0.4153 0.7229; 0.6703 0.5034 0.9682; 0.8351 0.7518 0.9709; 0.8321 0.9166 0.2175; 0.6705 0.5020 0.4711; 0.8347 0.7527 0.4661; 0.6749 0.6746 0.7202; 0.8386 0.9191 0.7202", "Sr": "0.3346 0.0016 0.4693; 0.4985 0.4174 0.7224", "Si": "0.3276 0.5046 0.4632; 0.6697 0.6657 0.2165", "N": "0.9983 0.0021 0.2156; 0.1629 0.2521 0.2116; 0.0023 0.1687 0.4721; 0.1677 0.4264 0.4591; 0.0004 0.0030 0.7231; 0.1677 0.2524 0.7259; 0.9995 0.1680 0.9665; 0.1702 0.4202 0.9746; 0.9977 0.4997 0.2139; 0.1647 0.7458 0.2141; 0.9942 0.6615 0.4703; 0.1399 0.9002 0.4623; 0.0005 0.4980 0.7245; 0.1634 0.7510 0.7245; 0.9978 0.6657 0.9678; 0.1637 0.9145 0.9771; 0.3367 0.9959 0.2039; 0.5038 0.2539 0.2144; 0.3318 0.1984 0.4590; 0.4946 0.4301 0.4567; 0.3291 0.9941 0.7380; 0.5005 0.2213 0.7261; 0.3319 0.1664 0.9817; 0.4966 0.4216 0.9884; 0.3305 0.5008 0.2559; 0.5120 0.7418 0.2161; 0.3338 0.6626 0.4582; 0.5274 0.8979 0.4780; 0.3041 0.5158 0.6738; 0.5025 0.7429 0.7235; 0.3336 0.6648 0.9765; 0.5020 0.9125 0.9638; 0.6657 0.9988 0.2151; 0.8324 0.2504 0.2224; 0.6644 0.1656 0.4645; 0.8316 0.4140 0.4639; 0.6726 0.9945 0.7253; 0.8312 0.2498 0.7171; 0.6684 0.1647 0.9757; 0.8328 0.4142 0.9757; 0.6688 0.5115 0.2149; 0.8249 0.7449 0.2199; 0.6733 0.6635 0.4380; 0.8346 0.9177 0.4612; 0.6957 0.5177 0.7265; 0.8374 0.7550 0.7176; 0.6699 0.6687 0.9997; 0.8352 0.9160 0.9773"}}, "run_times": ["one route's r²SCAN+rVV10 relaxations and elastic bands in our DFT code, with starts and steps from PET-MAD (96 atoms): 784 s on 8 vCPUs (AMD EPYC 9755).", "a search for paths with PET-MAD, and its r²SCAN+rVV10 saddles in our DFT code, 2 runs (96 atoms): 3,397 to 5,256 s each on 16 vCPUs (Intel Xeon 6975P-C, Intel Xeon Platinum 8488C).", "r²SCAN+rVV10 single points in our DFT code, with a search for lower electronic states and Bader charges (96 atoms): 669 s on 8 vCPUs (AMD EPYC 9755).", "the phases, bands and saddle relaxed again in r²SCAN, in our DFT code, with steps from PET-MAD (96 atoms): 877 s on 8 vCPUs (AMD EPYC 9755).", "r²SCAN single points in our DFT code, with a search for lower electronic states (96 atoms): 213 s on 8 vCPUs (AMD EPYC 9755).", "the phases, bands and saddle relaxed again in PBEsol, in our DFT code, with steps from PET-MAD (96 atoms): 624 s on 8 vCPUs (AMD EPYC 9755).", "PBEsol single points in our DFT code, with a search for lower electronic states (96 atoms): 81 s on 8 vCPUs (AMD EPYC 9755).", "the phases, bands and saddle relaxed again in LDA, in our DFT code, with steps from PET-MAD (96 atoms): 388 s on 8 vCPUs (AMD EPYC 9755).", "LDA single points in our DFT code, with a search for lower electronic states (96 atoms): 162 s on 8 vCPUs (AMD EPYC 9755).", "HSE06 single points in our DFT code, with a search for lower electronic states (96 atoms): 58 s on one H100.", "r²SCAN+rVV10 single points in our DFT code, with a search for lower electronic states and Berry phases (96 atoms): 247 s on 8 vCPUs (AMD EPYC 9755).", "r²SCAN single points in our DFT code, with a search for lower electronic states and Berry phases (96 atoms): 212 s on 8 vCPUs (AMD EPYC 9755).", "PBEsol single points in our DFT code, with a search for lower electronic states and Berry phases (96 atoms): 156 s on 8 vCPUs (AMD EPYC 9755).", "LDA single points in our DFT code, with a search for lower electronic states and Berry phases (96 atoms): 122 s on 8 vCPUs (AMD EPYC 9755)."]}